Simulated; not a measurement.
{"formula": "LaRuGa3", "space_group": "Pm-3m", "property": "Mössbauer parameters", "of": {"nucleus": "99Ru"}, "method": {"name": "r²SCAN", "program": "dft", "known_error": "In our tests its isomer shifts missed 11 measured ones by 0.06 mm/s on average, of a range of 1.9."}, "notes": ["The parameters are for atoms at rest. Velocities are for the γ ray of 89.4 keV.", "The isomer shift is against Ru metal, from the density at the nucleus by a straight line that is fitted to the measured shifts of 11 sites. Four of those are complex ions, which we calculated in salts of our own choice."], "caution": "The crystal's structure or ground state is in some doubt; see the notes after the results.", "values": {"sites": {"Ru": {"isomer_shift_mm_per_s": -0.27, "quadrupole_coupling_mm_per_s": 0}}}, "structure": {"cell": {"a": 4.731}, "sites": [["La", "1a", 0, 0, 0], ["Ru", "1b", 0.5, 0.5, 0.5], ["Ga", "3c", 0, 0.5, 0.5]], "relaxed_in": "r²SCAN", "starting_structure": "a calculated one from the Alexandria database"}, "ground_state": {"method": "r²SCAN", "program": "dft", "energy_above_hull_meV_per_atom": 99, "magnetic_order": "none"}, "notes_on_the_results": {"notes": ["By Löwdin's projections, Ru's d orbitals hold 7.61 electrons. These counts move charge from anions to cations, so they compare only between sites with like neighbours, and to about 0.03 electron.", "The remaining notes are on the crystal's structure and ground state.", "Another structure of this formula, one built by analogy with a form of GdRuGa₃, in space group Pm-3m too but with its atoms arranged differently, lies 32 meV per atom below the crystal."]}, "run_times": {"this_property": ["r²SCAN single point with electric field gradients, 2 runs (5 atoms): 19 s (2,048 k-points) and 27 s (3,456 k-points) on 4 vCPUs (Intel Xeon).", "r²SCAN single point (5 atoms, 864 k-points): 14 s on 4 vCPUs (Intel Xeon).", "Together these used 4.0 vCPU-minutes."]}}